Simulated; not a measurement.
{"formula": "Cu2CdMnS4", "space_group": "I-42m", "property": "magnetic ground state among collinear orders", "method": {"name": "r²SCAN", "program": "dft", "known_error": "On metals of V to Ni other than oxides and halides in our tests, it told rightly whether a magnet has a net moment or is an antiferromagnet in 82 of 96, made strong magnets' net moments 14% too large on average, and gave moments to 13 of 22 that have no magnetic order. Its competing phases and elements may have used any of our builds. Put on one zero, their energies agreed within 0.13 meV per atom in nine of ten, but about one magnetic run in fifty ended in another state."}, "notes": ["The moments are spins alone, and a site's is that within a sphere whose radius is about 0.4 of its atom's shortest bond.", "The polarisation is averaged over about 0.1 eV.", "Without a U, r²SCAN can turn an insulating sulfide or selenide with moments into a metal, as r²SCAN did GaV₄S₈ in our tests, though most such metals had no gap in HSE06 either.", "r²SCAN can give a metal moments that are too large, or that the real one lacks, and can choose the wrong order."], "caution": "Some of these results are doubtful; see the notes after them.", "structure": {"cell": {"a": 5.445, "c": 10.659}, "sites": [["Cu", "4d", 0, 0.5, 0.25], ["Cd", "2a", 0, 0, 0], ["Mn", "2b", 0, 0, 0.5], ["S", "8i", 0.2304, 0.2304, 0.3634]], "relaxed_in": "r²SCAN", "starting_structure": "a calculated one from the Alexandria database"}, "values": {"magnetic_order": "ferrimagnetic", "kind_of_order_is_decided_in_this_method": true, "net_moment_μB_per_formula_unit": 3.0, "magnetisation_T": 0.22, "site_moments_μB": {"Cu": -0.26, "Mn": 3.6, "S": -0.11}, "spin_polarisation_at_fermi_level_percent": 100, "whole_band_gap_of_the_insulating_spin_eV": 2.05, "list_of_orders": [{"order": "parallel spins on Mn with Cu opposed", "energy_meV_per_magnetic_atom": 0}, {"order": "spins opposed in 1/4 of the Mn–Mn pairs at 5.44 Å and 1/4 at 6.57 Å", "energy_meV_per_magnetic_atom": 64}, {"order": "spins opposed in half of the Mn–Mn pairs at 5.44 Å and half at 6.57 Å", "energy_meV_per_magnetic_atom": 114}, {"order": "spins opposed in all of the Mn–Mn pairs at 5.44 Å and half at 6.57 Å", "energy_meV_per_magnetic_atom": 123}]}, "ground_state": {"method": "r²SCAN", "program": "dft", "energy_above_hull_meV_per_atom": 38}, "notes_on_the_results": {"notes": ["By their coarse meshes of k-points, the list's energies can be several meV off.", "This is the lowest state found from seven collinear starts. The list's distances and energies, per Mn, are from rougher runs with fewer k-points, on the structure relaxed from parallel spins. With the two compared states relaxed and with the full k-points, the best other state of short period whose large spins aren't parallel (spins opposed in half of the pairs at 5.44 Å and half at 6.57 Å) lies 110 meV per Mn higher. An order that turns over less often, as with two layers up and two down, or unevenly, as with one spin in four, lies closer to parallel spins, at +64 meV per Mn in the rougher runs, but isn't counted as the best other state. The list leaves out further states, from +196 up.", "The Mn ions lie on a symmetry axis and, by a rough count from the net moment, may have their d level partly filled. Uniform strains that split it led to no clearly lower state, but no run started from a Jahn–Teller distortion that alternates from ion to ion. So r²SCAN could have missed a gap that needs such a distortion, or an order of the orbitals or charges.", "It is a half-metal, with its gap in the minority spin."]}}